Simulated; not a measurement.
{"film": "amorphous Si₂N₂O", "guest": "Rb", "method": "Plane-wave PAW DFT in our DFT code, at Γ, in fixed periodic cells with one added atom of the guest. Many starts were proposed by a learned potential, and r²SCAN found every structure here, with a cutoff of 330 eV, coarse grids and a held total spin. Energies are single points at those structures, with a free spin and the program's search for lower electronic states, in r²SCAN, r²SCAN+rVV10 and PBEsol at 570 eV, and in HSE06 and DD-PBE0 at 510 eV. (The cutoffs are smooth, and the program's warnings quote their upper ends, 10% higher.) Another method may prefer another site, spin or path than r²SCAN's. DD-PBE0 is PBE0 with 1/ε∞ of exact exchange, here 0.3. A full shell with a wide gap was tested for a magnetic state only in r²SCAN. There is no spin–orbit coupling, and no thermal or zero-point term. A cell's highest filled and lowest empty Kohn–Sham levels are given where they lie at the guest, shifted for its images, which can put them outside the gap.", "cells": "The film is modelled by 6 periodic cells, with no surface, which were chosen from 32 for a low energy, a wide gap and few dangling bonds. First the learned potential PET-MAD-S 1.6 quenched 1 from the melt at a median rate of about 60 K/ps, with springs to keep hot anions from pairing; learned NEP potentials quenched 5 from the melt at a median rate of about 4 K/ps and a chosen density, with springs against gas molecules, and the learned PET-MAD-S 1.6 annealed those. r²SCAN, in an earlier build of our DFT code, then aged each by keeping whichever of over 100 local disturbances lowered it, and r²SCAN+rVV10 relaxed it to zero stress. This record uses 3 of them.", "check_against_measurements": "We found no measured energy of solution or charge level to check these against. Ten ions' bonds in silica, two silicate glasses and As₂Se₃ were a mean of 3.7% from those in X-ray absorption, and mostly too long, which missed our mark of 3%. The measured ions have compensating charges nearby, which these lack, and six are in a glass of another composition.", "known_errors": "Cells scatter by a median 0.14 eV, and in 10 trials another seed's first search moved the stablest energy by a mean of 0.15 eV (each about 6% of a typical one), and at worst by 0.65 eV. In cells four times as large, 9 energies at charge +1 moved by a mean of 0.02 eV (about 1%), 16 at +2 by 0.10 eV (2%), and 10 at higher charges by 0.25 eV (5%), and at worst by 0.53 eV. About a tenth of charged sites have a potential that is centred away from the guest, and can be further off. VASP's r²SCAN, at the same structures, differed from 21 energies of solution by a mean of 0.04 eV (1.5%). A search twice as hard found a site over 0.1 eV lower for 16 of 81 charges, and ended that much higher for 3. Real films have rarer and deeper sites, and other defects, than a few small cells do, and their density may differ.", "film_alone": {"atoms_in_a_cell": {"N": 44, "O": 22, "Si": 44}, "density_g_per_cm3": 2.84, "r²SCAN_permittivity_at_Γ_as_a_median_of_three_cells": {"static": 6.3, "optical": 3.3}, "gap_at_Γ_eV": {"r²SCAN": 3.74, "r²SCAN+rVV10": 3.68, "PBEsol": 3.19, "HSE06": 4.68, "DD-PBE0": 5.89}, "flaws_summed_over_these_cells": {"O with 3 bonds": 1, "Si with 5 bonds": 1, "N with 4 bonds": 1, "N with 2 bonds": 1}}, "definitions": "An energy of solution is that of moving one atom from its own crystal (bcc Rb, relaxed in each semilocal method on a dense mesh), or from the vacuum, to the lowest site found in a cell. Any electrons go to or from the middle of that method's gap. A real contact sets another Fermi level, and each eV higher adds the charge × 1 eV, so a negative energy needn't mean that the metal dissolves. A charge is the whole cell's, and needn't be the guest's oxidation state. Its images are corrected by Kumagai and Oba's scheme. Charges from 0 to +1 were tried. A learned potential relaxed over 100 starts in a cell, in its voids and its bonds, and at each charge r²SCAN relaxed the lowest few and some others. The guest replaces no atom, so a slow reaction with the film could end lower. A charge has values only if r²SCAN leaves no loose electron, hole or spin in the film in at least half of the cells, though the film's own bonds may take up or give a pair of electrons. A level under 0 or over the gap lies in a band. Two of the film's atoms count as bonded up to 0.33 Å over their covalent radii's sum, unless both are Si, Ge, B or P and they share two or more N, O or C neighbours. A bond is listed as broken or made only if their distance also changes by over 0.5 Å, and a metal's contacts with metals, Si or Ge aren't listed.", "stablest_charge_at_mid-gap": {"r²SCAN": "+1", "r²SCAN+rVV10": "+1", "PBEsol": "+1", "HSE06": "+1", "DD-PBE0": "+1"}, "its_mean_energy_of_solution_eV": {"from_its_crystal": {"r²SCAN": -1.24, "r²SCAN+rVV10": -1.58, "PBEsol": -1.22}, "from_the_free_atom": {"r²SCAN": -1.99, "r²SCAN+rVV10": -2.4, "PBEsol": -2.05, "HSE06": -1.84, "DD-PBE0": -1.93}}, "references'_moments_μB": {"the_free_atom": 1.0}, "mean_charge_levels_over_the_valence_edge_eV": {"r²SCAN": {"+1/0": 2.68}, "r²SCAN+rVV10": {"+1/0": 2.64}, "PBEsol": {"+1/0": 2.44}, "HSE06": {"+1/0": 3.44}, "DD-PBE0": {"+1/0": 4.12}}, "methods_agree_on": {"the_stablest_charge": true, "the_sign_from_its_crystal": true, "the_sign_from_the_free_atom": true}, "by_charge": {"0": {"mean_from_its_crystal_eV": {"r²SCAN": -0.44, "r²SCAN+rVV10": -0.77, "PBEsol": -0.37}, "mean_from_the_free_atom_eV": {"r²SCAN": -1.18, "r²SCAN+rVV10": -1.6, "PBEsol": -1.21, "HSE06": -0.73, "DD-PBE0": -0.75}, "r²SCAN_lowest_sites": {"cell 1": {"from_its_crystal_eV": -0.67, "film's_bonds_changed": "none", "neighbours_Å": "O 2.69, O 2.69, O 2.75, O 3.15, N 3.20, O 3.27, N 3.38, N 3.38, O 3.41, N 3.44, N 3.48", "guest's_Bader_charge_e": 0.88, "cell's_moment_μB": 1.0, "atoms_within_3.6_Å_of_the_guest_xyz": "O -1.87 1.88 0.43; O 0.00 -1.60 -2.16; O -1.51 -1.93 1.23; O 2.50 0.95 1.67; N 2.97 0.68 -0.97; O 0.12 2.09 2.51; Si 2.74 1.78 0.33; Si -1.18 2.65 1.71; N 1.59 2.97 -0.22; N 0.90 -2.18 2.42; O -0.66 2.89 -1.69; Si 1.31 -2.56 -1.89; N 3.00 -1.54 0.68; N 1.22 -3.24 -0.35; Si 1.91 -2.79 1.17"}, "cell 2": {"film's_bonds_changed": {"broken": {"Si–O": 2}, "made": {"Si–O": 1}}, "neighbours_Å": "O 2.61, N 2.74, O 2.97, N 3.00, N 3.17, N 3.34, N 3.39, Si 3.40", "guest's_Bader_charge_e": 0.83, "cell's_moment_μB": 1.0, "guest's_Hirshfeld_moment_μB": 0.09, "highest_filled_level": {"over_the_film's_valence_edge_eV": 1.77, "share_on_the_guest": 0.07}, "atoms_within_3.6_Å_of_the_guest_xyz": "O 0.61 -2.14 1.36; N -1.36 2.38 -0.09; O 1.98 2.06 0.81; N 2.36 0.98 -1.57; N -3.02 -0.05 -0.98; Si -2.86 1.60 -0.58; Si 2.28 -2.10 1.23; N 3.06 -1.34 -0.09; N 0.14 2.21 2.56; Si 0.64 -1.47 -2.99; Si 2.93 -0.68 -1.64; Si -1.06 2.90 1.54; O 0.74 0.26 -3.46"}, "cell 3": {"from_its_crystal_eV": -0.16, "film's_bonds_changed": {"broken": {"Si–N": 2}, "made": {"Si–N": 2}}, "neighbours_Å": "N 2.80, O 2.81, O 2.92, N 2.96, N 3.00, N 3.08, N 3.17, O 3.41, N 3.50", "guest's_Bader_charge_e": 0.85, "cell's_moment_μB": 1.0, "highest_filled_level": {"over_the_film's_valence_edge_eV": 1.43, "share_on_the_guest": 0.0}, "atoms_within_3.6_Å_of_the_guest_xyz": "N -1.57 2.31 -0.06; O 2.49 -1.30 0.13; O 1.31 -1.73 -1.94; N 2.27 0.95 -1.64; N -1.50 -2.60 0.16; N 1.73 0.20 2.55; N -0.72 -1.21 2.84; Si 1.84 -0.37 -2.66; Si -1.30 2.66 1.65; O -1.20 -1.91 -2.56; Si -1.60 -2.37 1.90; Si 2.98 -0.72 1.61; Si 2.22 -2.57 -0.82; N 0.28 2.70 2.21; N -2.14 1.42 2.43; Si -2.17 -2.44 -1.38; Si 0.99 -1.21 3.22"}}}, "+1": {"mean_from_its_crystal_eV": {"r²SCAN": -1.24, "r²SCAN+rVV10": -1.58, "PBEsol": -1.22}, "mean_from_the_free_atom_eV": {"r²SCAN": -1.99, "r²SCAN+rVV10": -2.4, "PBEsol": -2.05, "HSE06": -1.84, "DD-PBE0": -1.93}, "r²SCAN_lowest_sites": {"cell 1": {"from_its_crystal_eV": -1.64, "charge_correction_in_that_eV": 0.35, "film's_bonds_changed": "none", "neighbours_Å": "O 2.67, O 2.68, O 2.78, N 3.21, O 3.22, O 3.27, Si 3.30, N 3.34, O 3.35, N 3.48, N 3.51", "guest's_Bader_charge_e": 0.88, "cell's_moment_μB": 0, "atoms_within_3.6_Å_of_the_guest_xyz": "O -1.85 1.86 0.48; O 0.03 -1.65 -2.12; O -1.44 -1.97 1.34; N 3.00 0.63 -0.97; O 2.58 0.92 1.70; O 0.14 2.05 2.55; Si 2.79 1.74 0.33; N 1.62 2.92 -0.18; O -0.64 2.86 -1.63; Si -1.17 2.62 1.76; Si 1.33 -2.60 -1.82; N 1.24 -3.24 -0.25; N 3.06 -1.56 0.73; N 0.99 -2.17 2.61; N -2.69 -2.02 -1.15"}, "cell 2": {"from_its_crystal_eV": -1.45, "charge_correction_in_that_eV": 0.42, "film's_bonds_changed": {"broken": {"Si–O": 2}, "made": {"Si–O": 1}}, "neighbours_Å": "O 2.64, N 2.77, N 2.96, O 3.00, O 3.08, N 3.12, O 3.31, N 3.37", "guest's_Bader_charge_e": 0.87, "cell's_moment_μB": 0, "atoms_within_3.6_Å_of_the_guest_xyz": "O 0.62 -2.06 1.52; N -1.35 2.42 0.10; N 2.44 1.02 -1.33; O 0.72 0.17 -2.91; O 2.00 2.11 1.01; N -3.01 0.00 -0.80; O 0.57 -2.67 -1.87; Si -2.86 1.65 -0.38; N 3.10 -1.32 0.07; Si 2.30 -2.04 1.40; Si 3.05 -0.62 -1.46; Si 0.79 -1.50 -3.07; N 0.14 2.25 2.75; Si -1.05 2.96 1.72"}, "cell 3": {"from_its_crystal_eV": -0.65, "charge_correction_in_that_eV": 0.35, "film's_bonds_changed": "none", "neighbours_Å": "N 2.75, O 2.85, N 2.85, O 2.93, O 3.07, N 3.18, N 3.28, N 3.44", "guest's_Bader_charge_e": 0.85, "cell's_moment_μB": 0, "atoms_within_3.6_Å_of_the_guest_xyz": "N -0.75 2.64 0.16; O 2.60 -1.10 0.37; N -1.20 -2.55 0.44; O 1.67 -1.66 -1.75; O -0.83 -1.89 -2.27; N 2.66 1.03 -1.41; Si -1.84 -2.42 -1.12; Si 2.20 -0.28 -2.42; N -0.25 -1.16 3.06; Si -1.26 -2.29 2.18; N -1.68 1.48 2.62; Si -0.85 2.78 1.93; N 2.09 0.38 2.82; Si -2.38 2.57 -0.56; Si 2.59 -2.39 -0.58"}}}}, "doubts": ["Some of these results are doubtful; see the notes after them."], "notes_on_the_results": {"doubts": ["At charge 0 in cell 1, in r²SCAN, r²SCAN+rVV10, PBEsol and HSE06, an electron lies in the film, away from the guest.", "At charge 0 in cell 1, in DD-PBE0, much of the spin lies in the film, away from the guest.", "At charge 0 in cell 2, the guest binds to or undoes a flaw of the cell's own (O with 3 bonds), which may hold some of the charge, and may be rarer in a real film.", "At charge 0 in cell 2, the film ends 0.26 eV lower in r²SCAN once the guest is taken out again, and that gain isn't counted.", "At charge 0 in cell 3, the guest binds to or undoes a flaw of the cell's own (N with 2 bonds), which may hold some of the charge, and may be rarer in a real film.", "At charge +1 in cell 2, the guest binds to or undoes a flaw of the cell's own (O with 3 bonds), which may hold some of the charge, and may be rarer in a real film.", "At charge +1 in cell 2, the film ends 0.26 eV lower in r²SCAN once the guest is taken out again, and that gain isn't counted."]}, "run_times": ["the guest's starting places, by geometry alone, 3 runs: 10 to 15 s each on 4 vCPUs (AMD EPYC 9755).", "relaxations with a learned potential, and not DFT, 12 runs (111 atoms): 4 to 17 s each on one shared H100.", "relaxations at each charge, in r²SCAN at the searches' cutoff, in our DFT code, 3 runs (111 atoms): 33 to 59 s each on one H100.", "single points in r²SCAN, then r²SCAN+rVV10, then PBEsol, with the search for lower states, in our DFT code, 9 runs (110 to 111 atoms): 54 to 414 s each on 8 vCPUs (AMD EPYC, AMD EPYC 9755).", "single points in HSE06, then DD-PBE0, with the search for lower states, in our DFT code, 3 runs (110 atoms): 12 to 15 s each on one H200.", "single points in HSE06, then DD-PBE0, with the search for lower states, in our DFT code, 6 runs (111 atoms): 15 to 63 s each on one H100.", "relaxations of the film with the guest taken out, in r²SCAN at the searches' cutoff, in our DFT code, 3 runs (110 atoms): 82 to 125 s each on 4 vCPUs (AMD EPYC 9755).", "single points in r²SCAN, with the search for lower states, in our DFT code, 2 runs (110 atoms): 66 to 121 s each on 8 vCPUs (AMD EPYC 9755).", "the free atom in r²SCAN, in our DFT code (1 atoms): 24 s on 8 vCPUs (AMD EPYC).", "the free atom in r²SCAN+rVV10, in our DFT code (1 atoms): 31 s on 8 vCPUs (AMD EPYC).", "the free atom in PBEsol, in our DFT code (1 atoms): 10 s on 8 vCPUs (AMD EPYC).", "the free atom in HSE06, in our DFT code (1 atoms): 27 s on 8 vCPUs (AMD EPYC).", "the free atom in DD-PBE0, in our DFT code (1 atoms): 46 s on 8 vCPUs (AMD EPYC).", "the guest's own crystal, relaxed in r²SCAN, in our DFT code (1 atoms): 12 s on 8 vCPUs (AMD EPYC).", "the guest's own crystal, relaxed in r²SCAN+rVV10, in our DFT code (1 atoms): 15 s on 8 vCPUs (AMD EPYC).", "the guest's own crystal, relaxed in PBEsol, in our DFT code (1 atoms): 9 s on 8 vCPUs (AMD EPYC)."]}